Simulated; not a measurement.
{"formula": "Bi2P4O13", "space_group": "C2/c", "property": "Raman spectrum", "method": {"name": "harmonic modes at Γ, from force constants, Born charges and Raman tensors by perturbation theory in r²SCAN, with Placzek's formula for a powder's areas at 532 nm and 300 K, off resonance", "program": "The DFT code, with our own scripts for the modes, their symmetries and their areas", "known_error": "In our tests on 40 insulators, half of 110 measured Raman lines were met within 1.4%, and nine in ten within 7%; the line of largest area was the one that is measured strongest in 8 of 10 crystals (whose spectra we took from memory), and no efficiency was set against a measured one."}, "notes": ["Strongest means of largest area. Widths aren't calculated, and a narrow line may stand taller.", "Only a few kinds of bond are examined in naming a mode's motion, so it may also stretch others.", "The vibrations are calculated without spin–orbit coupling, which can shift them with such heavy atoms.", "The remaining notes are on the crystal's structure and ground state.", "With spin–orbit coupling a gap in r²SCAN is usually too narrow, so it needn't be nearer the real one than the gap without."], "caution": "Some of these results are doubtful; see the notes after them.", "structure": {"cell": {"a": 12.035, "b": 6.906, "c": 13.291, "beta": 106.4}, "sites": [["Bi", "8f", 0.1963, -0.0003, 0.0597], ["P", "8f", 0.0105, 0.3569, 0.3632], ["P", "8f", 0.2303, 0.4942, 0.1592], ["O", "4e", 0, 0.267, 0.25], ["O", "8f", 0.0018, 0.1941, 0.4343], ["O", "8f", 0.0966, 0.4994, 0.1569], ["O", "8f", 0.112, 0.4926, 0.3935], ["O", "8f", 0.1999, 0.0061, 0.7272], ["O", "8f", 0.2476, 0.1802, 0.9025], ["O", "8f", 0.249, 0.3276, 0.5988]], "relaxed_in": "r²SCAN", "starting_structure": "a measured one from the Crystallography Open Database"}, "values": {"lines_allowed_by_symmetry": 57, "strongest_line_cm-1": 129, "strongest_line_percent_of_area": 9, "strongest_line_efficiency_1e-9_per_cm_per_sr": 54, "total_efficiency_1e-9_per_cm_per_sr": 570, "lines": [{"frequency_cm-1": 57, "symmetry": "Bg", "area_percent_of_strongest": 56, "kinetic_energy_and_motion": "Bi 48%, O 36%, P 16%"}, {"frequency_cm-1": 69, "symmetry": "Ag", "area_percent_of_strongest": 13, "kinetic_energy_and_motion": "Bi 50%, O 30%, P 19%"}, {"frequency_cm-1": 72, "symmetry": "Bg", "area_percent_of_strongest": 55, "kinetic_energy_and_motion": "O 49%, Bi 47%"}, {"frequency_cm-1": 79, "symmetry": "Ag", "area_percent_of_strongest": 69, "kinetic_energy_and_motion": "Bi 94%"}, {"frequency_cm-1": 80, "symmetry": "Bg", "area_percent_of_strongest": 6, "kinetic_energy_and_motion": "O 56%, P 25%, Bi 19%"}, {"frequency_cm-1": 88, "symmetry": "Bg", "area_percent_of_strongest": 13, "kinetic_energy_and_motion": "Bi 71%, O 23%"}, {"frequency_cm-1": 91, "symmetry": "Ag", "area_percent_of_strongest": 41, "kinetic_energy_and_motion": "Bi 73%, O 20%"}, {"frequency_cm-1": 95, "symmetry": "Bg", "area_percent_of_strongest": 3, "kinetic_energy_and_motion": "O 47%, Bi 39%"}, {"frequency_cm-1": 103, "symmetry": "Ag", "area_percent_of_strongest": 40, "kinetic_energy_and_motion": "O 44%, Bi 39%, P 16%"}, {"frequency_cm-1": 113, "symmetry": "Bg", "area_percent_of_strongest": 17, "kinetic_energy_and_motion": "O 66%, Bi 25%"}, {"frequency_cm-1": 129, "symmetry": "Ag", "area_percent_of_strongest": 100, "kinetic_energy_and_motion": "O 69%, P 18%"}, {"frequency_cm-1": 138, "symmetry": "Bg", "area_percent_of_strongest": "<1", "kinetic_energy_and_motion": "O 85%; bends P₄O₁₃ groups"}, {"frequency_cm-1": 146, "symmetry": "Bg", "area_percent_of_strongest": 13, "kinetic_energy_and_motion": "O 52%, Bi 26%, P 22%"}, {"frequency_cm-1": 148, "symmetry": "Ag", "area_percent_of_strongest": 26, "kinetic_energy_and_motion": "O 82%; bends P₄O₁₃ groups"}, {"frequency_cm-1": 160, "symmetry": "Ag", "area_percent_of_strongest": 31, "kinetic_energy_and_motion": "O 76%; bends P₄O₁₃ groups"}, {"frequency_cm-1": 185, "symmetry": "Ag", "area_percent_of_strongest": 56, "kinetic_energy_and_motion": "O 80%, P 17%; bends P₄O₁₃ groups"}, {"frequency_cm-1": 199, "symmetry": "Bg", "area_percent_of_strongest": 3, "kinetic_energy_and_motion": "O 82%, P 16%; bends P₄O₁₃ groups"}, {"frequency_cm-1": 231, "symmetry": "Ag", "area_percent_of_strongest": 24, "kinetic_energy_and_motion": "O 92%; bends P₄O₁₃ groups"}, {"frequency_cm-1": 233, "symmetry": "Bg", "area_percent_of_strongest": 26, "kinetic_energy_and_motion": "O 78%, P 18%; stretches Bi–O"}, {"frequency_cm-1": 235, "symmetry": "Ag", "area_percent_of_strongest": 26, "kinetic_energy_and_motion": "O 80%, P 18%; bends P₄O₁₃ groups"}, {"frequency_cm-1": 267, "symmetry": "Bg", "area_percent_of_strongest": "<1", "kinetic_energy_and_motion": "O 73%, P 19%"}, {"frequency_cm-1": 268, "symmetry": "Ag", "area_percent_of_strongest": 4, "kinetic_energy_and_motion": "O 94%; bends P₄O₁₃ groups"}, {"frequency_cm-1": 284, "symmetry": "Bg", "area_percent_of_strongest": 2, "kinetic_energy_and_motion": "O 92%; bends P₄O₁₃ groups"}, {"frequency_cm-1": 313, "symmetry": "Ag", "area_percent_of_strongest": 3, "kinetic_energy_and_motion": "O 92%; bends P₄O₁₃ groups"}, {"frequency_cm-1": 320, "symmetry": "Bg", "area_percent_of_strongest": 6, "kinetic_energy_and_motion": "O 86%; bends P₄O₁₃ groups"}, {"frequency_cm-1": 327, "symmetry": "Ag", "area_percent_of_strongest": 9, "kinetic_energy_and_motion": "O 90%; bends P₄O₁₃ groups"}, {"frequency_cm-1": 364, "symmetry": "Bg", "area_percent_of_strongest": 2, "kinetic_energy_and_motion": "O 91%; bends P₄O₁₃ groups"}, {"frequency_cm-1": 369, "symmetry": "Ag", "area_percent_of_strongest": 3, "kinetic_energy_and_motion": "O 95%; bends P₄O₁₃ groups"}, {"frequency_cm-1": 404, "symmetry": "Bg", "area_percent_of_strongest": 4, "kinetic_energy_and_motion": "O 90%; bends P₄O₁₃ groups"}, {"frequency_cm-1": 427, "symmetry": "Ag", "area_percent_of_strongest": 9, "kinetic_energy_and_motion": "O 91%; bends P₄O₁₃ groups"}, {"frequency_cm-1": 435, "symmetry": "Bg", "area_percent_of_strongest": 2, "kinetic_energy_and_motion": "O 94%; bends P₄O₁₃ groups"}, {"frequency_cm-1": 449, "symmetry": "Ag", "area_percent_of_strongest": 21, "kinetic_energy_and_motion": "O 76%, P 23%; bends P₄O₁₃ groups"}, {"frequency_cm-1": 473, "symmetry": "Bg", "area_percent_of_strongest": 2, "kinetic_energy_and_motion": "O 69%, P 30%; bends P₄O₁₃ groups"}, {"frequency_cm-1": 485, "symmetry": "Ag", "area_percent_of_strongest": 69, "kinetic_energy_and_motion": "O 68%, P 31%; bends P₄O₁₃ groups"}, {"frequency_cm-1": 504, "symmetry": "Bg", "area_percent_of_strongest": "<1", "kinetic_energy_and_motion": "O 64%, P 36%; bends P₄O₁₃ groups"}, {"frequency_cm-1": 510, "symmetry": "Bg", "area_percent_of_strongest": "<1", "kinetic_energy_and_motion": "O 67%, P 33%; bends P₄O₁₃ groups"}, {"frequency_cm-1": 527, "symmetry": "Ag", "area_percent_of_strongest": 4, "kinetic_energy_and_motion": "O 74%, P 25%; bends P₄O₁₃ groups"}, {"frequency_cm-1": 552, "symmetry": "Bg", "area_percent_of_strongest": "<1", "kinetic_energy_and_motion": "O 75%, P 25%; bends P₄O₁₃ groups"}, {"frequency_cm-1": 562, "symmetry": "Ag", "area_percent_of_strongest": 19, "kinetic_energy_and_motion": "O 72%, P 28%; bends P₄O₁₃ groups"}, {"frequency_cm-1": 578, "symmetry": "Ag", "area_percent_of_strongest": 11, "kinetic_energy_and_motion": "O 72%, P 28%; bends P₄O₁₃ groups"}, {"frequency_cm-1": 580, "symmetry": "Bg", "area_percent_of_strongest": 2, "kinetic_energy_and_motion": "O 78%, P 21%; bends P₄O₁₃ groups"}, {"frequency_cm-1": 668, "symmetry": "Ag", "area_percent_of_strongest": 18, "kinetic_energy_and_motion": "P 52%, O 48%; stretches P–O symmetrically"}, {"frequency_cm-1": 733, "symmetry": "Bg", "area_percent_of_strongest": "<1", "kinetic_energy_and_motion": "P 59%, O 41%; stretches P–O"}, {"frequency_cm-1": 787, "symmetry": "Ag", "area_percent_of_strongest": 6, "kinetic_energy_and_motion": "P 64%, O 36%; stretches P–O"}, {"frequency_cm-1": 946, "symmetry": "Bg", "area_percent_of_strongest": 1, "kinetic_energy_and_motion": "O 85%, P 15%; stretches P–O antisymmetrically"}, {"frequency_cm-1": 992, "symmetry": "Ag", "area_percent_of_strongest": 58, "kinetic_energy_and_motion": "O 77%, P 23%; stretches P–O"}, {"frequency_cm-1": 1027, "symmetry": "Bg", "area_percent_of_strongest": 8, "kinetic_energy_and_motion": "O 76%, P 24%; stretches P–O"}, {"frequency_cm-1": 1057, "symmetry": "Bg", "area_percent_of_strongest": "<1", "kinetic_energy_and_motion": "O 82%, P 18%; stretches P–O"}, {"frequency_cm-1": 1058, "symmetry": "Ag", "area_percent_of_strongest": 5, "kinetic_energy_and_motion": "O 69%, P 31%; stretches P–O antisymmetrically"}, {"frequency_cm-1": 1070, "symmetry": "Bg", "area_percent_of_strongest": 2, "kinetic_energy_and_motion": "O 71%, P 29%; stretches P–O antisymmetrically"}, {"frequency_cm-1": 1071, "symmetry": "Ag", "area_percent_of_strongest": 9, "kinetic_energy_and_motion": "O 81%, P 19%; stretches P–O"}, {"frequency_cm-1": 1090, "symmetry": "Bg", "area_percent_of_strongest": 4, "kinetic_energy_and_motion": "O 80%, P 20%; stretches P–O"}, {"frequency_cm-1": 1119, "symmetry": "Ag", "area_percent_of_strongest": 51, "kinetic_energy_and_motion": "O 63%, P 37%; stretches P–O antisymmetrically"}, {"frequency_cm-1": 1137, "symmetry": "Ag", "area_percent_of_strongest": 66, "kinetic_energy_and_motion": "O 70%, P 30%; stretches P–O"}, {"frequency_cm-1": 1180, "symmetry": "Bg", "area_percent_of_strongest": 12, "kinetic_energy_and_motion": "O 55%, P 45%; stretches P–O antisymmetrically"}, {"frequency_cm-1": 1185, "symmetry": "Ag", "area_percent_of_strongest": 32, "kinetic_energy_and_motion": "O 54%, P 46%; stretches P–O antisymmetrically"}, {"frequency_cm-1": 1262, "symmetry": "Bg", "area_percent_of_strongest": "<1", "kinetic_energy_and_motion": "O 59%, P 41%; stretches P–O antisymmetrically"}], "optical_modes_by_where_symmetry_allows_them": {"Raman": "28Ag + 29Bg", "infrared": "27Au + 27Bu"}, "mean_electronic_permittivity": 3.1}, "ground_state": {"method": "r²SCAN", "program": "dft", "energy_above_hull_meV_per_atom": 0, "magnetic_order": "none"}, "notes_on_the_results": {"notes": ["The line at 485 cm⁻¹ is 69% as strong as the strongest, so the calculation's error could make them change places.", "In the vibration at 129 cm⁻¹, with the largest move of an atom taken as 0.1 Å, the first-order changes of length include −0.02 to +0.05 Å for Bi–O (2.21 to 2.65 Å long, and changing most at 2.37).", "For the three strongest lines, the sites with at least 15% of the kinetic energy are: O4 (20%) in the Ag line at 129 cm⁻¹; P1 (21%) and O5 (16%) in the Ag line at 485 cm⁻¹; Bi (94%) in the Ag line at 79 cm⁻¹. An element's sites are numbered in the structure's order.", "A separate calculation of its harmonic spectrum, by frozen waves, found no imaginary mode at its own wavevectors.", "The remaining notes are on the crystal's structure and ground state.", "Without spin–orbit coupling, a wide gap in r²SCAN of an oxide of Bi is typically within about 10% of the measured edge of absorption."]}, "run_times": {"this_property": ["r²SCAN DFPT Γ-point phonons, permittivity and Born charges with their ground state (38 atoms, 24 k-points, further k-points of its own for the field's response): 2.4 min on 16 vCPUs (AMD EPYC).", "r²SCAN DFPT Raman tensors and χ⁽²⁾ with their ground state (38 atoms, 18 k-points, 32-point k-mesh for the density and further k-points of its own for the field's response): 4.6 min on 16 vCPUs (Intel Xeon).", "Together these used 1.9 vCPU-hours."]}}